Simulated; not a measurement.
{"conductor": "Mo (bcc)", "boundary": "Σ11 (113)[1-10] symmetric tilt boundary", "disorientation_deg": 50.5, "guest": "Cu", "series": ["The resistance that guests add to the Σ11 (113)[1-10] symmetric tilt boundary of Mo (bcc)", "The resistance that Cu adds to conductors' grain boundaries"], "method": "Landauer transmission at zero bias between two semi-infinite perfect crystals, from plane-wave PAW DFT in our DFT code, in r²SCAN, PBEsol and LAK (the meta-GGA of Lebeda, Aschebrock and Kümmel), all on one structure. The junction's potential comes from a slab of 104 atoms, with about 15 Å or more of each crystal, k-points that span 38 Å or more, a Gaussian smearing of 0.1 eV and no search for lower electronic states. Each crystal's potential comes from a bulk run of its own. The plane waves fade out smoothly around 450 eV in r²SCAN, 360 eV in PBEsol and 570 eV in LAK. The conductance per area, G, is averaged over the electrons' energies at 300 K, with the atoms at rest, and is summed over 887 inequivalent k-points in r²SCAN, which the program refined. With G₁ and G₂ the perfect crystals' ballistic conductances, the specific resistance is 1/G − (1/G₁ + 1/G₂)/2, a formula that takes the arriving electrons' directions to be randomised. 1 fΩ m² is 10⁻¹⁵ Ω m². Those sizes and methods are of the cell with 3.04 guests per nm². The clean boundary has the same cutoffs, in its own repeat.", "structure_found_by": "The clean boundary is flat, ordered and at 0 K. 5,109 trials on interatomic potentials, ranked by the learned potential PET-MAD, proposed its forms. r²SCAN relaxed the best in a periodic bicrystal, whose boundaries are about 14 Å apart, and this is the lowest that ended soundly, or the simplest that ties with it. It was then set between two perfect crystals at r²SCAN's lattice, which were held at the offset of that bicrystal's grains, and r²SCAN relaxed the 19 Å between them again, in a slab with about 7 Å or more of each. At 1.01 guests per nm², a learned potential proposed the guest's sites, r²SCAN relaxed 7 of them, and the lowest sound one was taken. Each denser cell starts from that site in a smaller repeat, with no new search, so it needn't be the lowest form at its coverage, and whether it would form wasn't calculated. Every cell was relaxed as a bicrystal with guests at one of its two boundaries, whose grains could part and slide, and then between perfect crystals as the clean one was. The guests are an ordered array, and not a random one. The dilute guest had no moment over 0.1 μB, so no cell has spin.", "tests": "On 15 ordered grain boundaries in 11 conductors, 25 Å of each crystal in the slab changed the resistance by at most 0.5%. Relaxing a region about 10 Å thicker around each of those boundaries changed its resistance by at most 2%. As a second code, SIESTA with TBtrans repeated 200 of our smaller ordered boundaries in PBEsol, on the same structures and by the same formula. Of those, 95 had a guest, and 183 were drawn at random. It gave no result on 2 more. Our DFT code's whole resistance differed from SIESTA's by a median 1.3%, and by at most 20%. In seven null tests, in which the guest was the host's own atom in a shaken supercell, the resistance came within 1.5% of the clean boundary's, and our margin for a real change is twice that. Without the refined run, what the guests add in the main method moved by a median 0.2% of the clean boundary's resistance, and by at most 3%, in 51 cells of 19 cases. A null test at copper's coherent twin was then 3.6% off, so without that run the margin is 7% at a boundary that reflects under a tenth.", "lab_check": "We found no usable measurement of what a known amount of an impurity adds to a boundary's resistance. On elemental metals' clean boundaries this method missed its lab check, as in earlier studies, since real polycrystals resisted up to several times as much.", "the_dilute_site": {"about": "In r²SCAN, PBEsol and RPBE, on r²SCAN's structures, scaled to each method's lattice, at a fixed length and at 0 K. A negative energy favours the boundary over the guest's lowest site in the bulk. In 20 tests, twice the area moved such an energy by about 0.04 eV on average (3 to 6% of the mean size), and by 0.2 eV at most. The lab check above isn't of these energies.", "sort": "in place of Mo", "distance_from_the_boundary's_plane_A": 0.15, "segregation_energy_eV": {"r²SCAN": -1.09, "PBEsol": -0.95, "RPBE": -0.87}}, "by_coverage": [{"guests_per_nm2": 1.01, "guests'_spacing_along_their_rows_and_between_those_A": [10.0, 9.9], "doubts": ["Some of these results are doubtful; see the notes after them."], "results": {"r²SCAN": {"specific_resistance_fOhm_m2": 0.895, "conductance_per_fOhm_m2": 0.5831, "perfect_crystal's_ballistic_conductance_per_fOhm_m2": 1.22, "percent_of_channels_reflected": 52.2, "program's_estimate_of_the_k_sum's_error_in_the_conductance_percent": 1.0}, "PBEsol": {"specific_resistance_fOhm_m2": 0.853, "conductance_per_fOhm_m2": 0.6075, "perfect_crystal's_ballistic_conductance_per_fOhm_m2": 1.26, "percent_of_channels_reflected": 51.8, "program's_estimate_of_the_k_sum's_error_in_the_conductance_percent": 1.0}, "LAK": {"specific_resistance_fOhm_m2": 0.949, "conductance_per_fOhm_m2": 0.5557, "perfect_crystal's_ballistic_conductance_per_fOhm_m2": 1.18, "percent_of_channels_reflected": 52.7, "program's_estimate_of_the_k_sum's_error_in_the_conductance_percent": 0.9}}, "clean_boundary's_specific_resistance_fOhm_m2": {"r²SCAN": 0.858, "PBEsol": 0.817, "LAK": 0.91}, "added_resistance_fOhm_m2": {"r²SCAN": 0.037, "PBEsol": 0.036, "LAK": 0.039}, "added_as_percent_of_the_clean": {"r²SCAN": 4, "PBEsol": 4, "LAK": 4}, "agreement": "All 3 methods with a value have it raise the resistance, by 4%.", "in_r²SCAN": {"guest's_neighbours_within_1.25_times_its_shortest_bonds_A": {"Mo": [2.49, 2.54, 2.62, 2.62, 2.65, 2.65, 2.65, 2.81, 2.81, 3.0, 3.0]}, "widening_over_the_clean_boundary_A": -0.05, "grains'_slide_from_the_start_A": 0.03, "largest_change_in_a_distance_under_3.5_A_from_the_start_A": 0.02, "guest's_Bader_charge_e": -0.65}, "notes_on_the_results": {"doubts": ["In r²SCAN and PBEsol and LAK this cell or the clean one lacks the second, refined self-consistent run, so their difference is less sure.", "In the transmission's longer slab r²SCAN leaves a force of 0.14 eV/Å on a relaxed atom."]}}, {"guests_per_nm2": 3.04, "guests'_spacing_along_their_rows_and_between_those_A": [4.5, 7.4], "doubts": ["Some of these results are doubtful; see the notes after them."], "results": {"r²SCAN": {"specific_resistance_fOhm_m2": 1.11, "conductance_per_fOhm_m2": 0.5182, "perfect_crystal's_ballistic_conductance_per_fOhm_m2": 1.22, "percent_of_channels_reflected": 57.6, "program's_estimate_of_the_k_sum's_error_in_the_conductance_percent": 0.8}, "PBEsol": {"specific_resistance_fOhm_m2": 1.04, "conductance_per_fOhm_m2": 0.5444, "perfect_crystal's_ballistic_conductance_per_fOhm_m2": 1.26, "percent_of_channels_reflected": 56.7, "program's_estimate_of_the_k_sum's_error_in_the_conductance_percent": 0.8}, "LAK": {"specific_resistance_fOhm_m2": 1.2, "conductance_per_fOhm_m2": 0.4876, "perfect_crystal's_ballistic_conductance_per_fOhm_m2": 1.18, "percent_of_channels_reflected": 58.5, "program's_estimate_of_the_k_sum's_error_in_the_conductance_percent": 0.8}}, "clean_boundary's_specific_resistance_fOhm_m2": {"r²SCAN": 0.858, "PBEsol": 0.817, "LAK": 0.91}, "added_resistance_fOhm_m2": {"r²SCAN": 0.253, "PBEsol": 0.225, "LAK": 0.29}, "added_as_percent_of_the_clean": {"r²SCAN": 29, "PBEsol": 28, "LAK": 32}, "agreement": "All 3 methods with a value have it raise the resistance, by 28% to 32%.", "in_r²SCAN": {"guest's_neighbours_within_1.25_times_its_shortest_bonds_A": {"Mo": [2.46, 2.54, 2.59, 2.59, 2.63, 2.65, 2.65, 2.77, 2.81, 3.07, 3.07]}, "widening_over_the_clean_boundary_A": -0.18, "grains'_slide_from_the_start_A": 0.14, "largest_change_in_a_distance_under_3.5_A_from_the_start_A": 0.25, "guest's_Bader_charge_e": -0.64}, "notes_on_the_results": {"doubts": ["In r²SCAN and PBEsol and LAK this cell or the clean one lacks the second, refined self-consistent run, so their difference is less sure.", "In the transmission's longer slab r²SCAN leaves a force of 0.16 eV/Å on a relaxed atom."]}}], "the_boundary": {"about": "In r²SCAN, for the clean boundary in the periodic bicrystal. A bond joins atoms within 3.8 Å. An atom is disturbed if its neighbours lie, as a root mean square, over a tenth of the shortest bond from their places in either grain.", "lattice_constants_A": [3.151, 3.151, 3.151], "energy_J_m2": 2.032, "excess_volume_A3_per_A2": 0.28, "repeat's_area_A2": 32.9, "the_boundary's_plane_is": "no mirror or glide plane", "disturbed_atoms_per_nm2": 27.3, "net_bonds_missing_per_nm2": 12.1, "shortest_distances_A": {"bicrystal": {"Mo–Mo": 2.47}, "bulk": {"Mo–Mo": 2.73}}}, "structure_at_3.04_guests_per_nm2": {"guest's_place_among_the_atoms_between_counted_from_0": 19, "repeat_in_the_plane_A": [[4.4559, 0.0, 0.0], [-2.2279, 7.3892, 0.0]], "lower_crystal": {"fills_the_heights_below_A": 3.886, "vectors_A": [[-4.4559, 0.0, 0.0], [-2.2279, -7.3892, 0.0], [0.0, -2.687, 0.475]], "atoms_A": [["Mo", 1.115, 3.746, 6.974]]}, "atoms_between_A": [["Mo", 1.115, 5.091, 4.108], ["Mo", 1.115, 2.399, 4.598], ["Mo", -1.113, 7.097, 5.074], ["Mo", -1.113, 4.409, 5.548], ["Mo", 3.343, 1.725, 6.01], ["Mo", 1.115, 6.423, 6.497], ["Mo", 1.115, 3.744, 6.965], ["Mo", 1.115, 1.047, 7.454], ["Mo", -1.113, 5.748, 7.937], ["Mo", 3.343, 3.075, 8.4], ["Mo", 3.343, 0.392, 8.854], ["Mo", 1.115, 5.077, 9.357], ["Mo", 1.115, 2.433, 9.793], ["Mo", -1.113, 7.062, 10.296], ["Mo", -1.113, 4.406, 10.861], ["Mo", 3.343, 1.741, 11.194], ["Mo", 1.115, 6.352, 11.609], ["Mo", 1.115, 3.818, 12.258], ["Mo", 1.115, 1.148, 12.457], ["Cu", 3.343, 0.346, 13.637], ["Mo", 3.343, 2.977, 13.691], ["Mo", -1.114, 5.654, 13.975], ["Mo", 1.115, 0.751, 14.901], ["Mo", 1.114, 3.527, 15.097], ["Mo", 1.114, 6.103, 15.582], ["Mo", 3.342, 1.495, 16.157], ["Mo", -1.113, 4.166, 16.511], ["Mo", -1.113, 6.82, 17.072], ["Mo", 1.114, 2.181, 17.551], ["Mo", 1.114, 4.821, 17.987], ["Mo", 3.342, 0.132, 18.46], ["Mo", 3.342, 2.825, 18.951], ["Mo", -1.114, 5.506, 19.41], ["Mo", 1.114, 0.807, 19.908], ["Mo", 1.114, 3.496, 20.374], ["Mo", 1.114, 6.178, 20.846], ["Mo", 3.342, 1.476, 21.321], ["Mo", -1.114, 4.169, 21.799], ["Mo", -1.114, 6.853, 22.275], ["Mo", 1.114, 2.159, 22.761]], "upper_crystal": {"fills_the_heights_above_A": 22.984, "vectors_A": [[4.4559, 0.0, 0.0], [2.2279, 7.3892, 0.0], [0.0, 2.687, 0.475]], "atoms_A": [["Mo", 1.114, 3.502, 20.371]]}}, "run_times": ["r²SCAN relaxation between two leads, in our DFT code (70 atoms): 14 s on one H200.", "r²SCAN relaxation of a bicrystal and its third vector, in our DFT code, 2 runs (168 atoms): 177 to 1,189 s each on 32 vCPUs (AMD EPYC, Intel Xeon).", "r²SCAN relaxation between two leads, in our DFT code, 2 runs (70 to 210 atoms): 97 to 562 s each on 32 vCPUs (AMD EPYC).", "r²SCAN transmission in our DFT code (312 atoms): 769 s on one H100.", "PBEsol transmission in our DFT code, 2 runs (104 to 312 atoms): 93 to 702 s each on one H100.", "LAK transmission in our DFT code (312 atoms): 984 s on one H100.", "r²SCAN transmission in our DFT code, 2 runs (104 atoms): 1,622 to 2,431 s each on 32 vCPUs (Intel Xeon).", "LAK transmission in our DFT code, 2 runs (104 atoms): 2,989 to 3,486 s each on 32 vCPUs (Intel Xeon).", "r²SCAN relaxation of a bicrystal and its third vector, in our DFT code, 2 runs (56 atoms): 43 to 359 s each on 16 vCPUs (AMD EPYC, Intel Xeon).", "PBEsol transmission in our DFT code (104 atoms): 3,133 s on 32 vCPUs (Intel Xeon)."]}